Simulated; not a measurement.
{"formula": "BaAgZr2F11", "space_group": "I4_1/a", "property": "spin–orbit splittings at the band edges", "method": {"name": "r²SCAN with spin–orbit coupling", "program": "dft", "known_error": "In our tests on 11 semiconductors with no atom heavier than tellurium, r²SCAN's split-off energies were typically 5% under the measured ones (in Carrier and Wei, arXiv:cond-mat/0403409), while its gaps are usually too narrow, and its spin splittings have had only one test against measurement (Sakano et al., arXiv:1205.3005)."}, "notes": ["The bands, and so the gap, were made self-consistent with spin–orbit coupling, with no atom moved.", "The crystal has an inversion, which with time reversal keeps every level twofold, so no band's spins are split.", "The remaining notes are on the crystal's structure and ground state.", "r²SCAN puts Cu's and Ag's filled d levels too high, so such a compound's gap is typically 1 to 2 eV too narrow, and can close."], "values": {"r²SCAN_gap_without_the_coupling_eV": 4.09, "r²SCAN_gap_with_the_coupling_eV": 4.01, "valence_top_at": "Γ", "conduction_bottom_at": "Γ", "valence_spin_splitting_meV": 0, "valence_spin_splitting_coefficient_α_eV_Å": 0, "conduction_spin_splitting_meV": 0, "conduction_spin_splitting_coefficient_α_eV_Å": 0}, "structure": {"origin_choice": 2, "cell": {"a": 8.228, "c": 24.222}, "sites": [["Ag", "8e", 0, 0.25, 0.0042], ["Ba", "8e", 0, 0.25, 0.5373], ["Zr", "16f", 0.1407, 0.0351, 0.8739], ["F", "8e", 0, 0.25, 0.372], ["F", "16f", 0.0695, 0.0436, 0.0764], ["F", "16f", 0.0714, 0.036, 0.1738], ["F", "16f", 0.1077, 0.4327, 0.4516], ["F", "16f", 0.123, 0.4452, 0.2999], ["F", "16f", 0.1148, 0.4418, 0.6282]], "relaxed_in": "r²SCAN", "starting_structure": "a guess, made by putting other elements into another crystal's structure, and relaxing or resizing it with learned potentials"}, "ground_state": {"method": "r²SCAN", "program": "dft", "energy_above_hull_meV_per_atom": 0, "magnetic_order": "none"}, "notes_on_the_results": {"notes": ["Without the coupling, neither edge is a threefold level that lies clear of the other bands, so no split-off energy is given."]}, "run_times": {"this_property": ["r²SCAN+SOC single point with band energies (60 atoms, 16 k-points, with a search for the band edges over many further k-points): 2.0 min on 16 vCPUs (Intel Xeon)."]}}